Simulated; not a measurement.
{"formula": "Ba3Bi2O", "space_group": "Pbam", "property": "electric field gradients and quadrupole couplings", "method": {"name": "r²SCAN+rVV10", "program": "dft", "known_error": "In our tests on 74 crystals, 83 quadrupole couplings of various elements lay typically 10% from the measured ones, and within 25% four times in five, though small ones can be far off."}, "notes": ["The gradients are for atoms at rest. Vzz is the tensor's principal value of largest size. A coupling is the size of eQVzz/h, for the isotope's tabulated quadrupole moment Q (Stone, IAEA, INDC(NDS)-0833, 2021, and for Bi arXiv:2503.19488). A site's number counts its element's sites in the structure's order. The gradients are calculated with harder PAW data than usual, which can change the gradients at elements other than Bi by about a tenth.", "Spin–orbit coupling is left out, which can move the gradients at and beside Bi. In our tests it moved some heavy elements' by next to nothing, and Bi's in Bi₂Se₃ by over half.", "The remaining notes are on the crystal's structure and ground state.", "The ground state's band edges weren't searched for again with spin–orbit coupling, so its gap with that may be too wide. The ground state's two gaps alone don't show whether spin–orbit coupling has inverted the bands.", "Without spin–orbit coupling, the gap in r²SCAN+rVV10 of a compound of Pb, Bi or Po can be far wider than the real one, as it is in PbTe and Bi₂Te₃.", "With spin–orbit coupling a gap in r²SCAN+rVV10 is usually too narrow, unless the bands are inverted, so it needn't be nearer the real one than the gap without."], "structure": {"cell": {"a": 12.649, "b": 12.973, "c": 5.121}, "sites": [["Ba", "4g", 0.0325, 0.1702, 0], ["Ba", "4g", 0.1795, 0.5179, 0], ["Ba", "4h", 0.2445, 0.7357, 0.5], ["Bi", "4h", 0.0136, 0.3837, 0.5], ["Bi", "4h", 0.1162, 0.974, 0.5], ["O", "4g", 0.2291, 0.1892, 0]], "relaxed_in": "r²SCAN+rVV10", "starting_structure": "a guess, made by putting other elements into another crystal's structure, and relaxing or resizing it with learned potentials"}, "values": {"sites": {"Ba1": {"Vzz_1e21_V_per_m2": -12.7, "asymmetry": 0.26, "isotope": "137Ba", "quadrupole_coupling_size_MHz": 72.2, "highest_NQR_line_MHz": 36.5}, "Ba2": {"Vzz_1e21_V_per_m2": -13.3, "asymmetry": 0.12, "isotope": "137Ba", "quadrupole_coupling_size_MHz": 76.0, "highest_NQR_line_MHz": 38.1}, "Ba3": {"Vzz_1e21_V_per_m2": -19.7, "asymmetry": 0.18, "isotope": "137Ba", "quadrupole_coupling_size_MHz": 113, "highest_NQR_line_MHz": 56.6}, "Bi1": {"Vzz_1e21_V_per_m2": 108, "asymmetry": 0.02, "Vzz_axis": "towards a neighbouring Bi", "isotope": "209Bi", "quadrupole_coupling_size_MHz": 1101, "highest_NQR_line_MHz": 184}, "Bi2": {"Vzz_1e21_V_per_m2": 105, "asymmetry": 0.09, "Vzz_axis": "towards a neighbouring Bi", "isotope": "209Bi", "quadrupole_coupling_size_MHz": 1076, "highest_NQR_line_MHz": 179}, "O": {"Vzz_1e21_V_per_m2": 1.07, "asymmetry": 0.49, "isotope": "17O", "quadrupole_coupling_size_MHz": 0.662, "highest_NQR_line_MHz": 0.19}}}, "ground_state": {"method": "r²SCAN+rVV10", "program": "dft", "energy_above_hull_meV_per_atom": 28, "magnetic_order": "none"}, "notes_on_the_results": {"notes": ["By Löwdin's projections, Bi1's p orbital along the axis of Vzz holds 0.90 electrons, and the two across it 1.40 each on average; Bi2's p orbital along the axis of Vzz holds 0.91 electrons, and the two across it 1.39 each on average. These counts move charge from anions to cations, so they compare only between sites with like neighbours, and to about 0.03 electron. In our tests such counts followed large changes of a gradient, but not always those of about 10%."]}, "run_times": {"this_property": ["r²SCAN+rVV10 single point with electric field gradients (24 atoms, 60 k-points, 800 eV cutoff): 72 s on 16 vCPUs (AMD EPYC).", "r²SCAN+rVV10 single point (24 atoms, 60 k-points): 33 s on 16 vCPUs (AMD EPYC).", "Together these used 28 vCPU-minutes."]}}